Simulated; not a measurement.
{"formula": "Al2GeSe", "space_group": "I-42d", "property": "Raman spectrum", "method": {"name": "harmonic modes at Γ, from force constants, Born charges and Raman tensors by perturbation theory in r²SCAN, with Placzek's formula for a powder's areas at 532 nm and 300 K, off resonance", "program": "The DFT code, with our own scripts for the modes, their symmetries and their areas", "known_error": "In our tests on 40 insulators, half of 110 measured Raman lines were met within 1.4%, and nine in ten within 7%; the line of largest area was the one that is measured strongest in 8 of 10 crystals (whose spectra we took from memory), and no efficiency was set against a measured one."}, "notes": ["Strongest means of largest area. Widths aren't calculated, and a narrow line may stand taller.", "Only a few kinds of bond are examined in naming a mode's motion, so it may also stretch others.", "The remaining notes are on the crystal's structure and ground state.", "The gap in r²SCAN is typically 20 to 30% too narrow, by our tests."], "caution": "Some of these results are doubtful; see the notes after them.", "structure": {"cell": {"a": 5.723, "c": 11.576}, "sites": [["Al", "8d", 0.2317, 0.25, 0.125], ["Ge", "4a", 0, 0, 0], ["Se", "4b", 0, 0, 0.5]], "relaxed_in": "r²SCAN", "starting_structure": "a calculated one from the Alexandria database"}, "values": {"lines_allowed_by_symmetry": 13, "strongest_line_cm-1": 310, "strongest_line_percent_of_area": 68, "strongest_line_efficiency_1e-9_per_cm_per_sr": 4500, "total_efficiency_1e-9_per_cm_per_sr": 6700, "lines": [{"frequency_cm-1": 94, "symmetry": "E", "area_percent_of_strongest": "<1", "kinetic_energy_and_motion": "Ge 38%, Se 32%, Al 29%"}, {"frequency_cm-1": 119, "symmetry": "E", "area_percent_of_strongest": 25, "kinetic_energy_and_motion": "Ge 37%, Al 35%, Se 28%"}, {"frequency_cm-1": 128, "symmetry": "B2", "area_percent_of_strongest": 3, "kinetic_energy_and_motion": "Ge 41%, Se 39%, Al 20%"}, {"frequency_cm-1": 129, "symmetry": "B1", "area_percent_of_strongest": 6, "kinetic_energy_and_motion": "Se 45%, Ge 33%, Al 21%"}, {"frequency_cm-1": 171, "symmetry": "E", "area_percent_of_strongest": "<1", "kinetic_energy_and_motion": "Se 60%, Ge 36%"}, {"frequency_cm-1": 180, "symmetry": "B1", "area_percent_of_strongest": "<1", "kinetic_energy_and_motion": "Se 54%, Ge 36%"}, {"frequency_cm-1": 236, "symmetry": "E", "area_percent_of_strongest": 1, "kinetic_energy_and_motion": "Al 63%, Se 35%; stretches Al–Se"}, {"frequency_cm-1": 243, "symmetry": "B2", "area_percent_of_strongest": "<1", "kinetic_energy_and_motion": "Al 78%, Se 22%; stretches Al–Se"}, {"frequency_cm-1": 310, "symmetry": "A1", "area_percent_of_strongest": 100, "kinetic_energy_and_motion": "Al 100%; stretches Al–Se and Al–Ge"}, {"frequency_cm-1": 311, "symmetry": "B1", "area_percent_of_strongest": "<1", "kinetic_energy_and_motion": "Al 68%, Ge 31%; stretches Al–Ge"}, {"frequency_cm-1": 313, "symmetry": "E", "area_percent_of_strongest": "<1", "kinetic_energy_and_motion": "Al 69%, Ge 27%; stretches Al–Ge and Al–Se"}, {"frequency_cm-1": 380, "symmetry": "E", "area_percent_of_strongest": 8, "kinetic_energy_and_motion": "Al 75%, Ge 25%; stretches Al–Ge"}, {"frequency_cm-1": 395, "symmetry": "B2", "area_percent_of_strongest": 2, "kinetic_energy_and_motion": "Al 76%, Ge 24%; stretches Al–Ge"}], "optical_modes_by_where_symmetry_allows_them": {"Raman": "A1 + 3B1", "Raman and infrared": "3B2 + 6E", "neither Raman nor infrared": "2A2"}, "mean_electronic_permittivity": 9.22}, "ground_state": {"method": "r²SCAN", "program": "dft", "energy_above_hull_meV_per_atom": 13, "magnetic_order": "none"}, "notes_on_the_results": {"notes": ["In the vibration at 310 cm⁻¹, with the largest move of an atom taken as 0.1 Å, the first-order changes of length include +0.05 Å for Al–Ge (2.43 Å long) and −0.06 Å for Al–Se (2.55 Å long).", "With a least direct gap of only 1.73 eV in r²SCAN, the Raman strengths are rough, and in our test a gap of 1.2 eV gave ZnO the wrong strongest line. They grow fast as a gap narrows, so any error in the gap shows in them, and a laser of 2.33 eV that is near the real gap, or above it, gives other strengths, by resonance.", "Polar modes are given at their transverse frequencies, with only the Raman area that is scattered within about 15 cm⁻¹ of those. Their longitudinal and oblique waves scatter at other frequencies, up to 414 cm⁻¹, and are left out of the lines, the total and the shares.", "A separate calculation of its harmonic spectrum, by frozen waves, found no imaginary mode at its own wavevectors."]}, "run_times": {"this_property": ["r²SCAN DFPT Γ-point phonons, permittivity and Born charges with their ground state (8 atoms, 75 k-points, further k-points of its own for the field's response): 32 s on 16 vCPUs (AMD EPYC).", "r²SCAN DFPT Raman tensors and χ⁽²⁾ with their ground state (8 atoms, 4×4×4 k-mesh, 9×9×9 k-mesh for the density and further k-points of its own for the field's response): 2.6 min on 16 vCPUs (AMD EPYC).", "Together these used 51 vCPU-minutes."]}}